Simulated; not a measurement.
{"material": "amorphous Ti₀.₆Tb₀.₄O₁.₈ on 4H-SiC", "family": "amorphous insulators on GaN and silicon carbide", "design": {"channel": "4H-SiC", "host": "Ti", "guest": "Tb", "share": 0.4, "nitrogen": 0}, "what": "one periodic stack of amorphous Ti₀.₆Tb₀.₄O₁.₈ and 4H-SiC(0001), with two interfaces", "formula": "Tb14Ti21C120H24O75Si120", "method": "Quenched from the melt with the learned potential PET-MAD, and partly relaxed in r²SCAN (our DFT code) with the channel's inner planes held. The barriers use this stack's line-up, HSE06 edges for the channel, and dielectric-dependent PBE0 edges for the vibrating glass. The channel is two mirrored halves, whose backs are capped with hydrogen and face each other across a gap.", "check_against_measurements": {"summary": "Barriers for holes were compared with 18 photoemission values from three groups, mostly of simple oxides on GaN. A change of insulator within one group's values was 0.63 eV off, against 1.03 eV for predicting no change, but among the metal oxides alone it was hardly better than predicting no change. Barriers for electrons failed the same check (1.6 eV off, no better than no change), and oxynitrides, the interface's own dipole and the other properties are unchecked.", "properties": {"barrier for holes": {"bar": "missed, with an error in a change of 0.63 eV, where 0.5 was allowed and predicting no change gives 1.03", "least_change_taken_as_resolved": "0.65 eV"}}, "failed": {"barrier for electrons": "an error in a change of 1.63 eV, against a bar of 0.50 and 1.60 for predicting no change"}}, "caveats": ["The learned potential treated Tb as Y. DFT has Tb with its 4f shell in the core, so the edges leave out any 4f levels.", "The hybrid's gaps of these glasses can miss those of real films by about 2 eV either way. Silica's is 9.9 eV against a measured 8.9 (Afanas'ev and Stesmans, 2000), and MgO's barriers on GaN are 2.3 eV for holes and 0.1 for electrons, against a measured 1.2 and 2.8 (Supardan and colleagues, 2019)."], "caution": "Some of these results are doubtful; see the notes after them.", "quench_ps": 13.8, "barriers_ev": {"electrons": -0.067, "holes": 2.076}, "r2scan_gap_at_one_k_point_ev": 1.867, "largest_force_left_ev_angstrom": 0.098, "structure_from_learned_potential": {"lattice_angstrom": [[9.228, 5.328, 0.0], [-9.228, 5.328, 0.0], [0.0, 0.0, 43.965]], "sites_fractional": [["Si", 0.0004, 0.5045, 0.6229], ["Si", 0.1675, 0.8348, 0.6216], ["Si", 0.996, 0.9971, 0.6222], ["Si", 0.1657, 0.338, 0.6256], ["Si", 0.3383, 0.6716, 0.6247], ["Si", 0.3358, 0.1681, 0.6238], ["Si", 0.4997, 0.4974, 0.6237], ["Si", 0.6641, 0.8316, 0.6239], ["Si", 0.5014, 0.0025, 0.6242], ["Si", 0.6701, 0.3347, 0.623], ["Si", 0.8313, 0.6648, 0.6216], ["Si", 0.8375, 0.1673, 0.624], ["C", 0.1702, 0.669, 0.6093], ["C", 0.3342, 0.0014, 0.609], ["C", 0.1662, 0.1685, 0.6107], ["C", 0.3337, 0.5018, 0.6102], ["C", 0.5008, 0.8361, 0.6092], ["C", 0.5017, 0.3325, 0.6088], ["C", 0.665, 0.6658, 0.609], ["C", 0.8314, 0.9984, 0.6089], ["C", 0.6691, 0.1674, 0.6096], ["C", 0.8334, 0.5004, 0.608], ["C", 0.9995, 0.8325, 0.6081], ["C", 0.0012, 0.3365, 0.6094], ["Si", 0.1677, 0.6669, 0.5662], ["Si", 0.3338, 0.0004, 0.5661], ["Si", 0.1667, 0.1676, 0.5668], ["Si", 0.3331, 0.5003, 0.5668], ["Si", 0.5, 0.8338, 0.5664], ["Si", 0.5003, 0.3331, 0.5661], ["Si", 0.6659, 0.6664, 0.5661], ["Si", 0.8325, 0.9996, 0.5661], ["Si", 0.6671, 0.1666, 0.5665], ["Si", 0.8331, 0.4996, 0.5656], ["Si", 0.9998, 0.8332, 0.5655], ["Si", 0.0003, 0.3339, 0.5665], ["C", 0.1667, 0.5, 0.5519], ["C", 0.3333, 0.8333, 0.5519], ["C", 0.1667, 1.0, 0.5519], ["C", 0.3333, 0.3333, 0.5519], ["C", 0.5, 0.6667, 0.5519], ["C", 0.5, 0.1667, 0.5519], ["C", 0.6667, 0.5, 0.5519], ["C", 0.8333, 0.8333, 0.5519], ["C", 0.6667, 1.0, 0.5519], ["C", 0.8333, 0.3333, 0.5519], ["C", 0.0, 0.6667, 0.5519], ["C", 0.0, 0.1667, 0.5519], ["Si", 0.1667, 0.5, 0.5088], ["Si", 0.3333, 0.8333, 0.5088], ["Si", 0.1667, 1.0, 0.5088], ["Si", 0.3333, 0.3333, 0.5088], ["Si", 0.5, 0.6667, 0.5088], ["Si", 0.5, 0.1667, 0.5088], ["Si", 0.6667, 0.5, 0.5088], ["Si", 0.8333, 0.8333, 0.5088], ["Si", 0.6667, 1.0, 0.5088], ["Si", 0.8333, 0.3333, 0.5088], ["Si", 0.0, 0.6667, 0.5088], ["Si", 0.0, 0.1667, 0.5088], ["C", 0.1667, 0.6667, 0.4944], ["C", 0.3333, 0.0, 0.4944], ["C", 0.1667, 0.1667, 0.4944], ["C", 0.3333, 0.5, 0.4944], ["C", 0.5, 0.8333, 0.4944], ["C", 0.5, 0.3333, 0.4944], ["C", 0.6667, 0.6667, 0.4944], ["C", 0.8333, 0.0, 0.4944], ["C", 0.6667, 0.1667, 0.4944], ["C", 0.8333, 0.5, 0.4944], ["C", 0.0, 0.8333, 0.4944], ["C", 0.0, 0.3333, 0.4944], ["Si", 0.1667, 0.6667, 0.4515], ["Si", 0.3333, 0.0, 0.4515], ["Si", 0.1667, 0.1667, 0.4515], ["Si", 0.3333, 0.5, 0.4515], ["Si", 0.5, 0.8333, 0.4515], ["Si", 0.5, 0.3333, 0.4515], ["Si", 0.6667, 0.6667, 0.4515], ["Si", 0.8333, 0.0, 0.4515], ["Si", 0.6667, 0.1667, 0.4515], ["Si", 0.8333, 0.5, 0.4515], ["Si", 0.0, 0.8333, 0.4515], ["Si", 0.0, 0.3333, 0.4515], ["C", 1.0, 0.5, 0.4373], ["C", 0.1667, 0.8333, 0.4373], ["C", 0.0, 0.0, 0.4373], ["C", 0.1667, 0.3333, 0.4373], ["C", 0.3333, 0.6667, 0.4373], ["C", 0.3333, 0.1667, 0.4373], ["C", 0.5, 0.5, 0.4373], ["C", 0.6667, 0.8333, 0.4373], ["C", 0.5, 1.0, 0.4373], ["C", 0.6667, 0.3333, 0.4373], ["C", 0.8333, 0.6667, 0.4373], ["C", 0.8333, 0.1667, 0.4373], ["Si", 1.0, 0.5, 0.3942], ["Si", 0.1667, 0.8333, 0.3942], ["Si", 0.0, 0.0, 0.3942], ["Si", 0.1667, 0.3333, 0.3942], ["Si", 0.3333, 0.6667, 0.3942], ["Si", 0.3333, 0.1667, 0.3942], ["Si", 0.5, 0.5, 0.3942], ["Si", 0.6667, 0.8333, 0.3942], ["Si", 0.5, 1.0, 0.3942], ["Si", 0.6667, 0.3333, 0.3942], ["Si", 0.8333, 0.6667, 0.3942], ["Si", 0.8333, 0.1667, 0.3942], ["C", 0.1667, 0.6667, 0.3799], ["C", 0.3333, 0.0, 0.3799], ["C", 0.1667, 0.1667, 0.3799], ["C", 0.3333, 0.5, 0.3799], ["C", 0.5, 0.8333, 0.3799], ["C", 0.5, 0.3333, 0.3799], ["C", 0.6667, 0.6667, 0.3799], ["C", 0.8333, 0.0, 0.3799], ["C", 0.6667, 0.1667, 0.3799], ["C", 0.8333, 0.5, 0.3799], ["C", 0.0, 0.8333, 0.3799], ["C", 0.0, 0.3333, 0.3799], ["H", 0.1667, 0.6667, 0.3556], ["H", 0.3333, 0.0, 0.3556], ["H", 0.1667, 0.1667, 0.3556], ["H", 0.3333, 0.5, 0.3556], ["H", 0.5, 0.8333, 0.3556], ["H", 0.5, 0.3333, 0.3556], ["H", 0.6667, 0.6667, 0.3556], ["H", 0.8333, 0.0, 0.3556], ["H", 0.6667, 0.1667, 0.3556], ["H", 0.8333, 0.5, 0.3556], ["H", 0.0, 0.8333, 0.3556], ["H", 0.0, 0.3333, 0.3556], ["Si", 0.9964, 0.4983, 0.0019], ["Si", 0.1637, 0.8419, 1.0], ["Si", 0.9966, 0.0042, 0.0007], ["Si", 0.1635, 0.3343, 0.0003], ["Si", 0.3308, 0.672, 0.998], ["Si", 0.3316, 0.1665, 0.0001], ["Si", 0.4997, 0.5019, 0.9975], ["Si", 0.6655, 0.8339, 0.999], ["Si", 0.4988, 0.0027, 0.9991], ["Si", 0.6657, 0.3362, 0.9982], ["Si", 0.8302, 0.6668, 0.9994], ["Si", 0.8305, 0.1677, 0.0005], ["C", 0.1635, 0.6708, 0.0132], ["C", 0.3325, 0.0017, 0.0145], ["C", 0.1662, 0.1692, 0.0143], ["C", 0.3319, 0.5031, 0.0124], ["C", 0.4981, 0.8351, 0.0135], ["C", 0.4987, 0.3347, 0.0131], ["C", 0.6645, 0.6666, 0.0136], ["C", 0.8307, 0.0017, 0.0143], ["C", 0.6649, 0.1697, 0.0136], ["C", 0.8306, 0.5004, 0.0142], ["C", 0.9955, 0.8357, 0.014], ["C", 0.9984, 0.3332, 0.0153], ["Si", 0.1667, 0.6679, 0.0569], ["Si", 0.3334, 0.0002, 0.0573], ["Si", 0.1668, 0.1673, 0.0574], ["Si", 0.3336, 0.501, 0.0564], ["Si", 0.4995, 0.8334, 0.0566], ["Si", 0.5001, 0.3337, 0.0566], ["Si", 0.666, 0.6664, 0.0567], ["Si", 0.8326, 0.0, 0.0572], ["Si", 0.6661, 0.1673, 0.0569], ["Si", 0.8322, 0.4997, 0.0572], ["Si", 0.9989, 0.8335, 0.0572], ["Si", 0.9999, 0.3331, 0.0578], ["C", 0.1667, 0.5, 0.0715], ["C", 0.3333, 0.8333, 0.0715], ["C", 0.1667, 1.0, 0.0715], ["C", 0.3333, 0.3333, 0.0715], ["C", 0.5, 0.6667, 0.0715], ["C", 0.5, 0.1667, 0.0715], ["C", 0.6667, 0.5, 0.0715], ["C", 0.8333, 0.8333, 0.0715], ["C", 0.6667, 1.0, 0.0715], ["C", 0.8333, 0.3333, 0.0715], ["C", 0.0, 0.6667, 0.0715], ["C", 0.0, 0.1667, 0.0715], ["Si", 0.1667, 0.5, 0.1145], ["Si", 0.3333, 0.8333, 0.1145], ["Si", 0.1667, 1.0, 0.1145], ["Si", 0.3333, 0.3333, 0.1145], ["Si", 0.5, 0.6667, 0.1145], ["Si", 0.5, 0.1667, 0.1145], ["Si", 0.6667, 0.5, 0.1145], ["Si", 0.8333, 0.8333, 0.1145], ["Si", 0.6667, 1.0, 0.1145], ["Si", 0.8333, 0.3333, 0.1145], ["Si", 0.0, 0.6667, 0.1145], ["Si", 0.0, 0.1667, 0.1145], ["C", 0.1667, 0.6667, 0.1289], ["C", 0.3333, 0.0, 0.1289], ["C", 0.1667, 0.1667, 0.1289], ["C", 0.3333, 0.5, 0.1289], ["C", 0.5, 0.8333, 0.1289], ["C", 0.5, 0.3333, 0.1289], ["C", 0.6667, 0.6667, 0.1289], ["C", 0.8333, 0.0, 0.1289], ["C", 0.6667, 0.1667, 0.1289], ["C", 0.8333, 0.5, 0.1289], ["C", 0.0, 0.8333, 0.1289], ["C", 0.0, 0.3333, 0.1289], ["Si", 0.1667, 0.6667, 0.1718], ["Si", 0.3333, 0.0, 0.1718], ["Si", 0.1667, 0.1667, 0.1718], ["Si", 0.3333, 0.5, 0.1718], ["Si", 0.5, 0.8333, 0.1718], ["Si", 0.5, 0.3333, 0.1718], ["Si", 0.6667, 0.6667, 0.1718], ["Si", 0.8333, 0.0, 0.1718], ["Si", 0.6667, 0.1667, 0.1718], ["Si", 0.8333, 0.5, 0.1718], ["Si", 0.0, 0.8333, 0.1718], ["Si", 0.0, 0.3333, 0.1718], ["C", 1.0, 0.5, 0.186], ["C", 0.1667, 0.8333, 0.186], ["C", 0.0, 0.0, 0.186], ["C", 0.1667, 0.3333, 0.186], ["C", 0.3333, 0.6667, 0.186], ["C", 0.3333, 0.1667, 0.186], ["C", 0.5, 0.5, 0.186], ["C", 0.6667, 0.8333, 0.186], ["C", 0.5, 1.0, 0.186], ["C", 0.6667, 0.3333, 0.186], ["C", 0.8333, 0.6667, 0.186], ["C", 0.8333, 0.1667, 0.186], ["Si", 1.0, 0.5, 0.2291], ["Si", 0.1667, 0.8333, 0.2291], ["Si", 0.0, 0.0, 0.2291], ["Si", 0.1667, 0.3333, 0.2291], ["Si", 0.3333, 0.6667, 0.2291], ["Si", 0.3333, 0.1667, 0.2291], ["Si", 0.5, 0.5, 0.2291], ["Si", 0.6667, 0.8333, 0.2291], ["Si", 0.5, 1.0, 0.2291], ["Si", 0.6667, 0.3333, 0.2291], ["Si", 0.8333, 0.6667, 0.2291], ["Si", 0.8333, 0.1667, 0.2291], ["C", 0.1667, 0.6667, 0.2434], ["C", 0.3333, 0.0, 0.2434], ["C", 0.1667, 0.1667, 0.2434], ["C", 0.3333, 0.5, 0.2434], ["C", 0.5, 0.8333, 0.2434], ["C", 0.5, 0.3333, 0.2434], ["C", 0.6667, 0.6667, 0.2434], ["C", 0.8333, 0.0, 0.2434], ["C", 0.6667, 0.1667, 0.2434], ["C", 0.8333, 0.5, 0.2434], ["C", 0.0, 0.8333, 0.2434], ["C", 0.0, 0.3333, 0.2434], ["H", 0.1667, 0.6667, 0.2678], ["H", 0.3333, 0.0, 0.2678], ["H", 0.1667, 0.1667, 0.2678], ["H", 0.3333, 0.5, 0.2678], ["H", 0.5, 0.8333, 0.2678], ["H", 0.5, 0.3333, 0.2678], ["H", 0.6667, 0.6667, 0.2678], ["H", 0.8333, 0.0, 0.2678], ["H", 0.6667, 0.1667, 0.2678], ["H", 0.8333, 0.5, 0.2678], ["H", 0.0, 0.8333, 0.2678], ["H", 0.0, 0.3333, 0.2678], ["O", 0.8973, 0.1936, 0.7822], ["O", 0.4671, 0.8368, 0.855], ["Tb", 0.1304, 0.6788, 0.9337], ["Ti", 0.8322, 0.5, 0.6883], ["O", 0.958, 0.6727, 0.7086], ["Tb", 0.0155, 0.0634, 0.8012], ["O", 0.1481, 0.3292, 0.9619], ["Ti", 0.0081, 0.7822, 0.8364], ["O", 0.7326, 0.6481, 0.8974], ["O", 0.6431, 0.6045, 0.828], ["O", 0.9009, 0.2365, 0.9022], ["Ti", 0.3872, 0.8497, 0.7563], ["O", 0.5106, 0.1975, 0.7097], ["O", 0.8484, 0.1622, 0.6606], ["O", 0.8102, 0.9039, 0.7791], ["O", 0.8425, 0.1825, 0.9633], ["O", 0.1549, 0.3433, 0.6629], ["O", 0.9818, 0.3594, 0.8277], ["O", 0.5011, 0.0121, 0.962], ["Ti", 0.7954, 0.2248, 0.8187], ["O", 0.1499, 0.135, 0.7599], ["O", 0.3219, 0.4181, 0.874], ["O", 0.586, 0.0573, 0.9006], ["O", 0.3878, 0.597, 0.7153], ["O", 0.0231, 0.8838, 0.9099], ["Tb", 0.0584, 0.1536, 0.6964], ["O", 0.8924, 0.86, 0.8503], ["Tb", 0.1776, 0.5294, 0.8056], ["Tb", 0.9771, 0.4443, 0.8735], ["Ti", 0.4751, 0.4804, 0.8072], ["O", 0.0082, 0.0212, 0.9629], ["O", 0.1926, 0.5944, 0.8557], ["O", 0.8393, 0.6634, 0.659], ["Tb", 0.04, 0.7128, 0.7581], ["O", 0.6815, 0.7629, 0.7228], ["O", 0.5515, 0.6239, 0.7753], ["O", 0.1891, 0.8531, 0.8513], ["Ti", 0.6474, 0.5822, 0.7459], ["Ti", 0.2709, 0.3136, 0.7519], ["O", 0.3116, 0.855, 0.9087], ["O", 0.1073, 0.9648, 0.7085], ["O", 0.25, 0.7421, 0.7834], ["Ti", 0.3621, 0.9273, 0.8709], ["O", 0.8946, 0.3899, 0.7076], ["Tb", 0.3335, 0.439, 0.9257], ["Tb", 0.6692, 0.4592, 0.8598], ["O", 0.8469, 0.0841, 0.7226], ["O", 0.4531, 0.3333, 0.8343], ["Ti", 0.4775, 0.3363, 0.689], ["O", 0.108, 0.3402, 0.7303], ["Tb", 0.4878, 0.1681, 0.9276], ["Ti", 0.7331, 0.516, 0.9313], ["Ti", 0.9255, 0.3079, 0.7492], ["O", 0.0091, 0.4875, 0.7659], ["Ti", 0.7197, 0.925, 0.7469], ["Ti", 0.0037, 0.8266, 0.6813], ["Tb", 0.3325, 0.9863, 0.6973], ["O", 0.5641, 0.8907, 0.7746], ["Ti", 0.558, 0.2185, 0.7614], ["O", 0.5409, 0.9096, 0.716], ["Tb", 0.17, 0.5306, 0.6958], ["O", 0.3229, 0.6818, 0.9607], ["O", 0.6693, 0.8377, 0.9626], ["O", 0.5735, 0.3812, 0.9067], ["O", 0.2452, 0.7728, 0.724], ["O", 0.1279, 0.4772, 0.9148], ["O", 0.8852, 0.5215, 0.9116], ["O", 0.9082, 0.5886, 0.8445], ["O", 0.3936, 0.1148, 0.8751], ["O", 0.9946, 0.4835, 0.9643], ["O", 0.1618, 0.8434, 0.6598], ["Tb", 0.6932, 0.147, 0.6943], ["O", 0.6657, 0.3442, 0.9602], ["O", 0.439, 0.6563, 0.9045], ["O", 0.7474, 0.9335, 0.8961], ["O", 0.648, 0.2413, 0.798], ["O", 0.4995, 0.0093, 0.6613], ["O", 0.6572, 0.482, 0.7084], ["O", 0.1565, 0.8606, 0.9625], ["O", 0.403, 0.0288, 0.7566], ["O", 0.4879, 0.3627, 0.7633], ["O", 0.0346, 0.8468, 0.7977], ["O", 0.803, 0.61, 0.7622], ["O", 0.2332, 0.1823, 0.9108], ["Ti", 0.991, 0.3295, 0.9411], ["Ti", 0.5208, 0.7471, 0.6948], ["O", 0.0001, 0.5239, 0.6597], ["O", 0.6466, 0.8165, 0.6606], ["O", 0.7145, 0.2222, 0.744], ["O", 0.828, 0.6517, 0.9621], ["O", 0.3211, 0.1506, 0.9626], ["Ti", 0.3659, 0.6219, 0.866], ["Tb", 0.5308, 0.8558, 0.931], ["Tb", 0.6306, 0.8114, 0.8164], ["O", 0.3455, 0.6795, 0.6622], ["O", 0.2667, 0.3947, 0.7886], ["O", 0.5006, 0.4963, 0.9605], ["O", 0.7449, 0.2712, 0.8577], ["O", 0.6847, 0.3447, 0.6607], ["Ti", 0.8492, 0.8368, 0.8914], ["O", 0.1507, 0.1395, 0.842], ["O", 0.3159, 0.2962, 0.7102], ["O", 0.4952, 0.4779, 0.6603], ["Ti", 0.1396, 0.0226, 0.9379], ["Ti", 0.7467, 0.0992, 0.8805], ["Ti", 0.2991, 0.2299, 0.8655], ["O", 0.7651, 0.052, 0.8363], ["O", 0.3484, 0.1709, 0.6611], ["O", 0.4083, 0.6049, 0.8244], ["O", 0.9828, 0.977, 0.6596]]}, "structure_after_r2scan": {"lattice_angstrom": [[9.228, 5.328, 0.0], [-9.228, 5.328, 0.0], [0.0, 0.0, 43.965]], "sites_fractional": [["Si", 0.0003, 0.502, 0.6227], ["Si", 0.1675, 0.8327, 0.6216], ["Si", 0.996, 0.9948, 0.6221], ["Si", 0.1661, 0.3359, 0.6255], ["Si", 0.3386, 0.6692, 0.6246], ["Si", 0.3357, 0.1658, 0.6238], ["Si", 0.5004, 0.4959, 0.624], ["Si", 0.6647, 0.8302, 0.624], ["Si", 0.5016, 0.0003, 0.6241], ["Si", 0.6699, 0.3324, 0.623], ["Si", 0.8316, 0.663, 0.6216], ["Si", 0.8386, 0.1656, 0.624], ["C", 0.1702, 0.667, 0.6095], ["C", 0.3343, 0.9996, 0.6091], ["C", 0.1663, 0.1665, 0.6109], ["C", 0.3345, 0.4999, 0.6104], ["C", 0.501, 0.8342, 0.6094], ["C", 0.5016, 0.331, 0.6091], ["C", 0.6655, 0.6644, 0.6093], ["C", 0.8318, 0.9968, 0.6089], ["C", 0.6697, 0.1657, 0.6099], ["C", 0.8333, 0.4984, 0.6081], ["C", 0.9998, 0.8308, 0.6081], ["C", 0.0016, 0.3349, 0.6094], ["Si", 0.1678, 0.6666, 0.5662], ["Si", 0.3338, 0.0, 0.5661], ["Si", 0.1667, 0.1671, 0.5668], ["Si", 0.3333, 0.5, 0.5668], ["Si", 0.5001, 0.8334, 0.5664], ["Si", 0.5003, 0.3328, 0.5662], ["Si", 0.666, 0.6661, 0.5662], ["Si", 0.8325, 0.9992, 0.5661], ["Si", 0.6673, 0.1664, 0.5665], ["Si", 0.833, 0.4992, 0.5656], ["Si", 0.9997, 0.8328, 0.5655], ["Si", 0.0004, 0.3336, 0.5664], ["C", 0.1667, 0.5, 0.5519], ["C", 0.3333, 0.8333, 0.5519], ["C", 0.1667, 1.0, 0.5519], ["C", 0.3333, 0.3333, 0.5519], ["C", 0.5, 0.6667, 0.5519], ["C", 0.5, 0.1667, 0.5519], ["C", 0.6667, 0.5, 0.5519], ["C", 0.8333, 0.8333, 0.5519], ["C", 0.6667, 1.0, 0.5519], ["C", 0.8333, 0.3333, 0.5519], ["C", 0.0, 0.6667, 0.5519], ["C", 0.0, 0.1667, 0.5519], ["Si", 0.1667, 0.5, 0.5088], ["Si", 0.3333, 0.8333, 0.5088], ["Si", 0.1667, 1.0, 0.5088], ["Si", 0.3333, 0.3333, 0.5088], ["Si", 0.5, 0.6667, 0.5088], ["Si", 0.5, 0.1667, 0.5088], ["Si", 0.6667, 0.5, 0.5088], ["Si", 0.8333, 0.8333, 0.5088], ["Si", 0.6667, 1.0, 0.5088], ["Si", 0.8333, 0.3333, 0.5088], ["Si", 0.0, 0.6667, 0.5088], ["Si", 0.0, 0.1667, 0.5088], ["C", 0.1667, 0.6667, 0.4944], ["C", 0.3333, 0.0, 0.4944], ["C", 0.1667, 0.1667, 0.4944], ["C", 0.3333, 0.5, 0.4944], ["C", 0.5, 0.8333, 0.4944], ["C", 0.5, 0.3333, 0.4944], ["C", 0.6667, 0.6667, 0.4944], ["C", 0.8333, 0.0, 0.4944], ["C", 0.6667, 0.1667, 0.4944], ["C", 0.8333, 0.5, 0.4944], ["C", 0.0, 0.8333, 0.4944], ["C", 0.0, 0.3333, 0.4944], ["Si", 0.1667, 0.6667, 0.4515], ["Si", 0.3333, 0.0, 0.4515], ["Si", 0.1667, 0.1667, 0.4515], ["Si", 0.3333, 0.5, 0.4515], ["Si", 0.5, 0.8333, 0.4515], ["Si", 0.5, 0.3333, 0.4515], ["Si", 0.6667, 0.6667, 0.4515], ["Si", 0.8333, 0.0, 0.4515], ["Si", 0.6667, 0.1667, 0.4515], ["Si", 0.8333, 0.5, 0.4515], ["Si", 0.0, 0.8333, 0.4515], ["Si", 0.0, 0.3333, 0.4515], ["C", 1.0, 0.5, 0.4373], ["C", 0.1667, 0.8333, 0.4373], ["C", 0.0, 0.0, 0.4373], ["C", 0.1667, 0.3333, 0.4373], ["C", 0.3333, 0.6667, 0.4373], ["C", 0.3333, 0.1667, 0.4373], ["C", 0.5, 0.5, 0.4373], ["C", 0.6667, 0.8333, 0.4373], ["C", 0.5, 1.0, 0.4373], ["C", 0.6667, 0.3333, 0.4373], ["C", 0.8333, 0.6667, 0.4373], ["C", 0.8333, 0.1667, 0.4373], ["Si", 1.0, 0.5, 0.3942], ["Si", 0.1667, 0.8333, 0.3942], ["Si", 0.0, 0.0, 0.3942], ["Si", 0.1667, 0.3333, 0.3942], ["Si", 0.3333, 0.6667, 0.3942], ["Si", 0.3333, 0.1667, 0.3942], ["Si", 0.5, 0.5, 0.3942], ["Si", 0.6667, 0.8333, 0.3942], ["Si", 0.5, 1.0, 0.3942], ["Si", 0.6667, 0.3333, 0.3942], ["Si", 0.8333, 0.6667, 0.3942], ["Si", 0.8333, 0.1667, 0.3942], ["C", 0.1667, 0.6667, 0.3799], ["C", 0.3333, 0.0, 0.3799], ["C", 0.1667, 0.1667, 0.3799], ["C", 0.3333, 0.5, 0.3799], ["C", 0.5, 0.8333, 0.3799], ["C", 0.5, 0.3333, 0.3799], ["C", 0.6667, 0.6667, 0.3799], ["C", 0.8333, 0.0, 0.3799], ["C", 0.6667, 0.1667, 0.3799], ["C", 0.8333, 0.5, 0.3799], ["C", 0.0, 0.8333, 0.3799], ["C", 0.0, 0.3333, 0.3799], ["H", 0.1667, 0.6667, 0.3556], ["H", 0.3333, 0.0, 0.3556], ["H", 0.1667, 0.1667, 0.3556], ["H", 0.3333, 0.5, 0.3556], ["H", 0.5, 0.8333, 0.3556], ["H", 0.5, 0.3333, 0.3556], ["H", 0.6667, 0.6667, 0.3556], ["H", 0.8333, 0.0, 0.3556], ["H", 0.6667, 0.1667, 0.3556], ["H", 0.8333, 0.5, 0.3556], ["H", 0.0, 0.8333, 0.3556], ["H", 0.0, 0.3333, 0.3556], ["Si", 0.9973, 0.4966, 0.0019], ["Si", 0.1653, 0.8402, 0.0007], ["Si", 0.9975, 0.0026, 0.0009], ["Si", 0.1651, 0.333, 0.0005], ["Si", 0.3313, 0.6711, 0.9981], ["Si", 0.3324, 0.1653, 0.0005], ["Si", 0.5019, 0.5014, 0.9981], ["Si", 0.6665, 0.8328, 0.9994], ["Si", 0.4998, 0.0008, 0.9993], ["Si", 0.6654, 0.3338, 0.9987], ["Si", 0.8313, 0.665, 0.9996], ["Si", 0.832, 0.1672, 0.0006], ["C", 0.1639, 0.6694, 0.0134], ["C", 0.3337, 0.0007, 0.0147], ["C", 0.1667, 0.1678, 0.0144], ["C", 0.3331, 0.5024, 0.0123], ["C", 0.4989, 0.8338, 0.0137], ["C", 0.4992, 0.3335, 0.0134], ["C", 0.6663, 0.6661, 0.0139], ["C", 0.8319, 0.001, 0.0143], ["C", 0.6657, 0.1682, 0.0137], ["C", 0.8314, 0.4986, 0.0142], ["C", 0.9966, 0.8343, 0.0141], ["C", 0.0, 0.3325, 0.0154], ["Si", 0.1665, 0.6675, 0.057], ["Si", 0.3337, 1.0, 0.0574], ["Si", 0.1668, 0.1671, 0.0574], ["Si", 0.3337, 0.5008, 0.0564], ["Si", 0.4996, 0.8331, 0.0567], ["Si", 0.5, 0.3333, 0.0567], ["Si", 0.6664, 0.6662, 0.0568], ["Si", 0.8329, 1.0, 0.0572], ["Si", 0.6663, 0.167, 0.0569], ["Si", 0.8323, 0.4993, 0.0572], ["Si", 0.9988, 0.8332, 0.0572], ["Si", 0.0, 0.3329, 0.0578], ["C", 0.1667, 0.5, 0.0715], ["C", 0.3333, 0.8333, 0.0715], ["C", 0.1667, 1.0, 0.0715], ["C", 0.3333, 0.3333, 0.0715], ["C", 0.5, 0.6667, 0.0715], ["C", 0.5, 0.1667, 0.0715], ["C", 0.6667, 0.5, 0.0715], ["C", 0.8333, 0.8333, 0.0715], ["C", 0.6667, 1.0, 0.0715], ["C", 0.8333, 0.3333, 0.0715], ["C", 0.0, 0.6667, 0.0715], ["C", 0.0, 0.1667, 0.0715], ["Si", 0.1667, 0.5, 0.1145], ["Si", 0.3333, 0.8333, 0.1145], ["Si", 0.1667, 1.0, 0.1145], ["Si", 0.3333, 0.3333, 0.1145], ["Si", 0.5, 0.6667, 0.1145], ["Si", 0.5, 0.1667, 0.1145], ["Si", 0.6667, 0.5, 0.1145], ["Si", 0.8333, 0.8333, 0.1145], ["Si", 0.6667, 1.0, 0.1145], ["Si", 0.8333, 0.3333, 0.1145], ["Si", 0.0, 0.6667, 0.1145], ["Si", 0.0, 0.1667, 0.1145], ["C", 0.1667, 0.6667, 0.1289], ["C", 0.3333, 0.0, 0.1289], ["C", 0.1667, 0.1667, 0.1289], ["C", 0.3333, 0.5, 0.1289], ["C", 0.5, 0.8333, 0.1289], ["C", 0.5, 0.3333, 0.1289], ["C", 0.6667, 0.6667, 0.1289], ["C", 0.8333, 0.0, 0.1289], ["C", 0.6667, 0.1667, 0.1289], ["C", 0.8333, 0.5, 0.1289], ["C", 0.0, 0.8333, 0.1289], ["C", 0.0, 0.3333, 0.1289], ["Si", 0.1667, 0.6667, 0.1718], ["Si", 0.3333, 0.0, 0.1718], ["Si", 0.1667, 0.1667, 0.1718], ["Si", 0.3333, 0.5, 0.1718], ["Si", 0.5, 0.8333, 0.1718], ["Si", 0.5, 0.3333, 0.1718], ["Si", 0.6667, 0.6667, 0.1718], ["Si", 0.8333, 0.0, 0.1718], ["Si", 0.6667, 0.1667, 0.1718], ["Si", 0.8333, 0.5, 0.1718], ["Si", 0.0, 0.8333, 0.1718], ["Si", 0.0, 0.3333, 0.1718], ["C", 1.0, 0.5, 0.186], ["C", 0.1667, 0.8333, 0.186], ["C", 0.0, 0.0, 0.186], ["C", 0.1667, 0.3333, 0.186], ["C", 0.3333, 0.6667, 0.186], ["C", 0.3333, 0.1667, 0.186], ["C", 0.5, 0.5, 0.186], ["C", 0.6667, 0.8333, 0.186], ["C", 0.5, 1.0, 0.186], ["C", 0.6667, 0.3333, 0.186], ["C", 0.8333, 0.6667, 0.186], ["C", 0.8333, 0.1667, 0.186], ["Si", 1.0, 0.5, 0.2291], ["Si", 0.1667, 0.8333, 0.2291], ["Si", 0.0, 0.0, 0.2291], ["Si", 0.1667, 0.3333, 0.2291], ["Si", 0.3333, 0.6667, 0.2291], ["Si", 0.3333, 0.1667, 0.2291], ["Si", 0.5, 0.5, 0.2291], ["Si", 0.6667, 0.8333, 0.2291], ["Si", 0.5, 1.0, 0.2291], ["Si", 0.6667, 0.3333, 0.2291], ["Si", 0.8333, 0.6667, 0.2291], ["Si", 0.8333, 0.1667, 0.2291], ["C", 0.1667, 0.6667, 0.2434], ["C", 0.3333, 0.0, 0.2434], ["C", 0.1667, 0.1667, 0.2434], ["C", 0.3333, 0.5, 0.2434], ["C", 0.5, 0.8333, 0.2434], ["C", 0.5, 0.3333, 0.2434], ["C", 0.6667, 0.6667, 0.2434], ["C", 0.8333, 0.0, 0.2434], ["C", 0.6667, 0.1667, 0.2434], ["C", 0.8333, 0.5, 0.2434], ["C", 0.0, 0.8333, 0.2434], ["C", 0.0, 0.3333, 0.2434], ["H", 0.1667, 0.6667, 0.2678], ["H", 0.3333, 0.0, 0.2678], ["H", 0.1667, 0.1667, 0.2678], ["H", 0.3333, 0.5, 0.2678], ["H", 0.5, 0.8333, 0.2678], ["H", 0.5, 0.3333, 0.2678], ["H", 0.6667, 0.6667, 0.2678], ["H", 0.8333, 0.0, 0.2678], ["H", 0.6667, 0.1667, 0.2678], ["H", 0.8333, 0.5, 0.2678], ["H", 0.0, 0.8333, 0.2678], ["H", 0.0, 0.3333, 0.2678], ["O", 0.8997, 0.1859, 0.7825], ["O", 0.4698, 0.8249, 0.8565], ["Tb", 0.1253, 0.6755, 0.9331], ["Ti", 0.8358, 0.497, 0.6878], ["O", 0.9573, 0.6702, 0.7089], ["Tb", 0.0237, 0.0577, 0.7998], ["O", 0.1528, 0.3271, 0.9619], ["Ti", 0.011, 0.7751, 0.8362], ["O", 0.7326, 0.642, 0.8978], ["O", 0.6458, 0.5931, 0.8286], ["O", 0.9069, 0.2281, 0.9024], ["Ti", 0.3903, 0.8377, 0.7553], ["O", 0.5107, 0.1907, 0.7104], ["O", 0.8525, 0.1612, 0.6607], ["O", 0.8139, 0.8955, 0.7791], ["O", 0.8462, 0.1827, 0.9635], ["O", 0.1581, 0.3413, 0.663], ["O", 0.9836, 0.3479, 0.8282], ["O", 0.5008, 0.0067, 0.9622], ["Ti", 0.7955, 0.2135, 0.819], ["O", 0.1517, 0.1288, 0.7578], ["O", 0.32, 0.4024, 0.8739], ["O", 0.5926, 0.0508, 0.9016], ["O", 0.3871, 0.5945, 0.7166], ["O", 0.0236, 0.8685, 0.9109], ["Tb", 0.0614, 0.1494, 0.6956], ["O", 0.8952, 0.8509, 0.8504], ["Tb", 0.1813, 0.5171, 0.8057], ["Tb", 0.9789, 0.4364, 0.8736], ["Ti", 0.48, 0.4681, 0.8067], ["O", 0.0101, 0.0161, 0.9631], ["O", 0.1961, 0.5843, 0.8556], ["O", 0.8406, 0.6596, 0.6592], ["Tb", 0.0431, 0.7013, 0.7579], ["O", 0.6823, 0.7522, 0.7229], ["O", 0.5549, 0.6147, 0.7758], ["O", 0.1905, 0.8438, 0.8518], ["Ti", 0.6496, 0.5701, 0.7462], ["Ti", 0.2686, 0.3099, 0.7508], ["O", 0.3151, 0.8533, 0.9089], ["O", 0.1104, 0.9615, 0.7082], ["O", 0.2548, 0.7303, 0.7829], ["Ti", 0.3655, 0.9172, 0.8705], ["O", 0.8964, 0.3871, 0.7084], ["Tb", 0.3415, 0.4204, 0.9256], ["Tb", 0.672, 0.4497, 0.861], ["O", 0.8495, 0.077, 0.723], ["O", 0.4581, 0.323, 0.8346], ["Ti", 0.4822, 0.3306, 0.6881], ["O", 0.1116, 0.3358, 0.731], ["Tb", 0.4846, 0.1577, 0.9273], ["Ti", 0.7269, 0.509, 0.9325], ["Ti", 0.9244, 0.2993, 0.7493], ["O", 0.0067, 0.4764, 0.7674], ["Ti", 0.7226, 0.9146, 0.7465], ["Ti", 0.0036, 0.8232, 0.6811], ["Tb", 0.3324, 0.9775, 0.6969], ["O", 0.5665, 0.8775, 0.774], ["Ti", 0.5578, 0.2078, 0.7612], ["O", 0.5414, 0.9003, 0.7156], ["Tb", 0.1697, 0.5253, 0.6952], ["O", 0.3219, 0.6832, 0.9609], ["O", 0.6702, 0.8343, 0.9631], ["O", 0.5606, 0.3773, 0.9079], ["O", 0.2432, 0.7622, 0.7237], ["O", 0.1282, 0.475, 0.9149], ["O", 0.8724, 0.5049, 0.9116], ["O", 0.9128, 0.5831, 0.8455], ["O", 0.4055, 0.1078, 0.8741], ["O", 0.9982, 0.4814, 0.9644], ["O", 0.1612, 0.8381, 0.6598], ["Tb", 0.6931, 0.1393, 0.6939], ["O", 0.663, 0.339, 0.9606], ["O", 0.4381, 0.64, 0.905], ["O", 0.7534, 0.9263, 0.8967], ["O", 0.6455, 0.2247, 0.7981], ["O", 0.4999, 0.0059, 0.6612], ["O", 0.6606, 0.4739, 0.7087], ["O", 0.1598, 0.8596, 0.963], ["O", 0.4053, 0.0164, 0.7571], ["O", 0.4953, 0.3561, 0.7643], ["O", 0.04, 0.8392, 0.7973], ["O", 0.8033, 0.5982, 0.7634], ["O", 0.2416, 0.165, 0.9102], ["Ti", 0.9956, 0.3266, 0.9411], ["Ti", 0.5215, 0.7381, 0.6944], ["O", 0.9984, 0.5179, 0.6598], ["O", 0.6503, 0.8177, 0.661], ["O", 0.716, 0.213, 0.7442], ["O", 0.8316, 0.6478, 0.9623], ["O", 0.3216, 0.1508, 0.9629], ["Ti", 0.3674, 0.6072, 0.8663], ["Tb", 0.5287, 0.8453, 0.931], ["Tb", 0.6342, 0.7995, 0.8163], ["O", 0.3467, 0.675, 0.6624], ["O", 0.2703, 0.3792, 0.7895], ["O", 0.5086, 0.4974, 0.9611], ["O", 0.747, 0.2626, 0.8581], ["O", 0.6812, 0.3397, 0.6611], ["Ti", 0.8531, 0.8288, 0.8915], ["O", 0.1554, 0.1232, 0.8417], ["O", 0.3255, 0.298, 0.7105], ["O", 0.4989, 0.478, 0.661], ["Ti", 0.1401, 0.0109, 0.9388], ["Ti", 0.7505, 0.0908, 0.881], ["Ti", 0.3052, 0.2175, 0.8648], ["O", 0.765, 0.0424, 0.8369], ["O", 0.3482, 0.167, 0.6613], ["O", 0.4122, 0.5923, 0.8249], ["O", 0.9834, 0.9729, 0.6596]]}, "definitions": "The barrier for holes is the channel's valence edge less the insulator's, and that for electrons is the insulator's conduction edge less the channel's. By our own rule, the glass's valence edge passes over one filled level for every 20 anions, which in oxides usually puts it 0.2 to 0.7 eV under the highest, and with nitrogen can put it further. Its conduction edge passes over up to as many empty levels that are spread over fewer than ten atoms.", "notes_on_the_results": {"known_limit": "Against 12 measured cases on GaN and SiC, ten of this method's conduction edges were within about 0.8 eV, as often high as low. MgO's was about 3 eV too low, and that of an oxide of Al and Ti 1.5 eV too high. So a change in the barrier for electrons between insulators was no better than predicting none. Where our DFT code holds a lanthanide's 4f shell in the core, it uses pslibrary's PAW files with an added f projector. That projector was set by agreement with VASP, so a repeat in VASP isn't wholly independent. "}, "run_times": ["r²SCAN and HSE06 on the channel's crystal in our DFT code (8 atoms): 8 s on 16 vCPUs (Intel Xeon).", "melt, quench and vibrations of the glass with PET-MAD, 6 runs (98 atoms): 2,085 to 2,365 s each on 4 vCPUs (AMD EPYC).", "r²SCAN relaxation of the glass in our DFT code, 6 runs (98 atoms): 110 to 521 s each on 16 vCPUs (AMD EPYC, Intel Xeon).", "levels of the glass in our DFT code, once with HSE06 and twice with dielectric-dependent PBE0, 6 runs (98 atoms): 219 to 518 s each on 16 vCPUs (AMD EPYC, Intel Xeon).", "melt and quench of the insulator on the channel with PET-MAD, 10 runs (278 atoms): 1,041 to 1,723 s each on 16 vCPUs (AMD EPYC, Intel Xeon).", "r²SCAN relaxation of the stack in our DFT code, 10 runs (374 atoms): 182 to 368 s each on 16 vCPUs (AMD EPYC, Intel Xeon)."]}